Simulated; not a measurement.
{"formula": "YIn5", "space_group": "Cmmm", "property": "Bader charges", "method": {"name": "r²SCAN, with Bader's analysis of the density", "program": "our DFT code", "known_error": "In our tests on over 100 crystals, our DFT code's and VASP's mean charges of an element differed by 0.01 e in the median, and by about 0.3 e at most, in perchlorates, where our DFT code's match a calculation with all the electrons."}, "notes": ["Sites are numbered by element in the order of the structure's list, and are given only where an element's atoms differ by 0.05 e or more.", "A Bader charge is not an oxidation state: in a salt it's usually smaller, and in an alloy it also counts how the atoms share the space.", "Our own script averages the atoms' charges, and gives any maximum of the density on a bond between two like atoms of a non-metal or metalloid to those atoms.", "Electrons between the atoms, as in an electride, count as an atom's unless the density has a maximum there."], "structure": {"cell": {"a": 4.662, "b": 13.803, "c": 4.688}, "sites": [["Y", "2a", 0, 0, 0], ["In", "2c", 0.5, 0, 0.5], ["In", "4i", 0, 0.3307, 0], ["In", "4j", 0, 0.1698, 0.5]], "relaxed_in": "r²SCAN", "starting_structure": "a calculated one from the Alexandria database"}, "values": {"mean_charges_e": {"Y": 1.47, "In": -0.29}, "charges_of_unlike_sites_e": {"In1": -0.46, "In2": -0.21, "In3": -0.3}, "mean_basin_volumes_Å3": {"Y": 17.9, "In": 26.6}}, "ground_state": {"method": "r²SCAN", "program": "our DFT code", "energy_above_hull_meV_per_atom": 76, "magnetic_order": "none"}, "run_times": {"this_property": ["Our DFT code, r²SCAN single point with Bader charges (6 atoms, 576 k-points): 26 s on 4 vCPUs (Intel Xeon)."]}}